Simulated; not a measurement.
{"formula": "CsLiPaCl6", "space_group": "P-31c", "property": "refractive index and optical absorption", "method": {"name": "r²SCAN+rVV10 by independent particles, moved to HSE06's gap, without excitons, local fields, phonons or spin–orbit coupling", "program": "dft", "known_error": "We have no test on magnets, and in our tests on 54 other crystals with direct gaps over 1.2 eV, it missed the refractive index measured below the gap by 3% on average."}, "notes": ["Spin–orbit coupling, which is left out, splits a partly filled f shell, and may change the gap and this spectrum markedly.", "The onsets share the error of HSE06's gap. We have no test on such magnets, and in our tests on four magnetic dioxides of actinides HSE06 missed the measured gap by 0.3 eV on average.", "Coordinates of k are in the reciprocal axes of the conventional cell.", "The remaining notes are on the crystal's structure and ground state.", "Few compounds of Pa have been made, so a missing competing phase is likelier than usual.", "A partly filled 5f shell has several states in r²SCAN, and a calculation can end in one that is up to 0.1 eV per atom above the lowest, with another gap and another ranking of the magnetic orders.", "r²SCAN puts the filled 5f levels of protactinium too high and the empty ones too low, so the real gap may be much wider than r²SCAN's, as it was by 1.5 to 2 eV in our tests of three dioxides.", "With spin–orbit coupling a gap in r²SCAN+rVV10 is usually too narrow, so it needn't be nearer the real one than the gap without.", "r²SCAN+rVV10 can choose the wrong magnetic order, or give one to a crystal that really has none."], "caution": "Some of these results are doubtful; see the notes after them.", "structure": {"cell": {"a": 6.728, "c": 15.554}, "sites": [["Cs", "2b", 0, 0, 0], ["Li", "2c", "1/3", "2/3", 0.25], ["Pa", "2d", "2/3", "1/3", 0.25], ["Cl", "12i", 0.0082, 0.3713, 0.1531]], "relaxed_in": "r²SCAN+rVV10", "starting_structure": "a calculated one from the Alexandria database"}, "values": {"refractive_index_at_long_wavelengths": 1.6, "electronic_permittivity": 2.56, "refractive_index_at_589_nm": 1.62, "birefringence_at_long_wavelengths": 0.004, "birefringence_at_589_nm": 0.005, "abbe_number": 47, "onset_of_direct_absorption_at_1_per_μm_eV": 4.87, "onset_above_band_gap_eV": 1.4, "onset_of_direct_absorption_at_10_per_μm_eV": 6.71, "direct_absorption_at_589_nm_per_μm": 0, "efficiency_of_an_ideal_solar_cell_0.5_μm_thick_by_direct_absorption_percent": 0.2}, "ground_state": {"method": "r²SCAN+rVV10", "program": "dft", "energy_above_hull_meV_per_atom": 44, "magnetic_order": "ferromagnetic", "kind_of_order_is_decided_in_this_method": false}, "notes_on_the_results": {"notes": ["Every transition is moved up by 2.11 eV, which makes the least direct gap 3.46 eV, as in HSE06. That is also its band gap.", "The transition across r²SCAN+rVV10's least direct gap, at a point near k = (0.5, −0.22, 0.11), is forbidden or nearly so: its Kane energy 2|p|²/m is under 0.01 eV. No transition at that point up to 3.0 eV higher has a mean Kane energy of 1 eV.", "Direct absorption that is under 1 per μm, but can still matter in a thick piece, begins at the least direct gap of 3.46 eV.", "The polarisations' onsets lie close together: their spread, from where one reaches 1 per μm to where all do, is 0.05 eV.", "Up to 10 eV, the mean ε₂, smoothed by 0.1 eV, has peaks of 0.37 at 5.0 eV, 2.0 at 7.1 eV and 3.6 at 9.1 eV.", "The shift exceeds the gap that it corrects, so the strength of the absorption near the edge is uncertain. Where that absorption is strong, the index is uncertain too, even at long wavelengths. In a magnet one shift for all transitions is crude, and those within an ion's own shell, which colour many such crystals, are missing. With Pa, spin–orbit coupling could lower the edge by anything from almost nothing to about 1.2 eV, and no value from this spectrum is corrected for that. If p, d or f levels of Pa form a band edge, spin–orbit coupling mixes them, which can brighten a weak or forbidden transition, though not one that parity forbids. r²SCAN+rVV10 misplaces the f levels of Pa, so the transitions from or to them are unreliable.", "The remaining notes are on the crystal's structure and ground state.", "The ground state's moments on protactinium are the spins alone, without the orbital moments that spin–orbit coupling brings. The real moments on protactinium, and their order, may be quite different, or they may vanish.", "The magnetic order is undecided, since the lowest states are too close to rank with confidence."]}, "run_times": {"this_property": ["HSE06 single point with band energies (18 atoms, 12 k-points, bands at 3 k-points, spin-polarised): 6.0 min on 16 vCPUs (Intel Xeon).", "HSE06 single point with band energies (18 atoms, 12 k-points, bands at 3 k-points, spin-polarised): 3.2 min on 32 vCPUs (Intel Xeon).", "PBEsol+U single point, 2 runs (18 atoms, 9 k-points, spin-polarised): 20 to 23 s each on 4 vCPUs (Intel Xeon).", "PBEsol+U search for the lowest filling of the orbitals (18 atoms, 9 k-points, spin-polarised, light settings): 57 s on 4 vCPUs (Intel Xeon).", "r²SCAN+rVV10 single point with independent-particle optics, 2 runs (18 atoms, 75 k-points, spin-polarised): 26 s (1 k-point for the optics, 54 empty bands) and 6.3 min (129 empty bands, k·p interpolation between the k-points) on 16 vCPUs.", "Together these used 5.2 vCPU-hours."]}}